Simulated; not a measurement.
{"formula": "La2Mg3Pd2", "space_group": "C2/m", "property": "relaxed structure and formation energy", "method": {"name": "r²SCAN", "program": "dft", "known_error": "On alloys and other crystals with few anions or none in our tests, it missed measured formation enthalpies by 0.05 eV per atom and volumes by 1.5% on average. Its competing phases and elements may have used any of our builds. Put on one zero, their energies agreed within 0.13 meV per atom in nine of ten, but about one magnetic run in fifty ended in another state."}, "notes": ["A learned potential took the relaxation's first steps, and DFT finished it. No distortion of lower symmetry was looked for, except any that an order of spins or orbitals brings, so the crystal may be unstable against one.", "The hull is built from a list of measured and predicted phases of these elements, in the same method. Most of those were relaxed by a learned potential and then loosely by DFT, which in a few left the potential's cell as it was.", "In our tests the cohesive energies of 22 transition metals missed by 0.4 eV per atom on average, and a compound carries its elements' errors in proportion.", "The states at the Fermi level are averaged over about 0.1 eV.", "A label such as Mg1 counts that element's sites, in the structure's order.", "The formation energy is relative to double hcp La, hcp Mg and fcc Pd (ferromagnetic in r²SCAN, unlike the real metal; the moments lower that metal by about 10 meV per Pd atom).", "Our list of phases has no other structure of this formula, so none was compared."], "values": {"formation_energy_eV_per_atom": -0.562, "energy_above_hull_meV_per_atom": 29, "cohesive_energy_eV_per_atom": 3.59, "band_gap_eV": 0.0, "states_at_fermi_level_per_eV_per_atom": 0.6, "unenhanced_sommerfeld_coefficient_mJ_per_K2_per_mol_of_atoms": 1.41, "density_g_per_cm3": 5.59, "volume_Å3_per_atom": 23.91, "magnetic_order": "none", "dimensions_of_bonding": 3, "is_polar": false, "nearest_neighbours_Å": {"Mg–Pd": 2.79, "La–Pd": 3.03}, "neighbours": {"La": "4 Pd (1 at 3.03, 2 at 3.14 and 1 at 3.39 Å), 8 Mg at 3.41 to 3.51 Å and 2 La at 3.98 Å", "Mg1": "4 Pd at 2.79 Å, 2 Mg at 3.17 Å and 6 La at 3.48 Å [distorted icosahedron]", "Mg2": "3 Pd (1 at 2.84 and 2 at 2.85 Å), 4 Mg (2 at 3.09, 1 at 3.17 and 1 at 3.41 Å) and 5 La (1 at 3.41, 2 at 3.46 and 2 at 3.51 Å)", "Pd": "5 Mg (2 at 2.79, 1 at 2.84 and 2 at 2.85 Å) and 4 La (1 at 3.03, 2 at 3.14 and 1 at 3.39 Å)"}, "shortest_distances_of_other_pairs_Å": {"Pd–Pd": 3.46}, "lowest_mixture_of_other_formulas": [{"formula": "LaMg2Pd", "space_group": "Cmcm", "share_of_atoms": 0.571, "formation_energy_eV_per_atom": -0.54, "structure_is_from": "the Materials Project"}, {"formula": "LaMgPd", "space_group": "P-62m", "share_of_atoms": 0.429, "formation_energy_eV_per_atom": -0.659, "structure_is_from": "the Materials Project"}], "energy_above_that_mixture_meV_per_atom": 29}, "structure": {"cell": {"a": 10.559, "b": 4.372, "c": 7.905, "beta": 113.47}, "sites": [["La", "4i", 0.3585, 0, 0.2208], ["Mg", "2a", 0, 0, 0], ["Mg", "4i", 0.1371, 0, 0.4377], ["Pd", "4i", 0.3581, 0, 0.7914]], "relaxed_in": "r²SCAN", "before_relaxation": {"source": "a calculated one from the Alexandria database", "space_group": "C2/m", "cell": {"a": 10.576, "b": 4.387, "c": 7.875, "beta": 113.15}, "sites": [["La", "4i", 0.3589, 0, 0.2206], ["Mg", "2a", 0, 0, 0], ["Mg", "4i", 0.1357, 0, 0.4377], ["Pd", "4i", 0.3558, 0, 0.7926]]}}, "notes_on_the_results": {"notes": ["The relaxed crystal is itself among the listed phases, one from Alexandria.", "No lower state came from starting with parallel or opposed spins. The relaxation ended with a net 0.15 μB in its cell of 7 atoms, which counts as only a trace, so the final run had no spin."]}, "run_times": {"relaxation_and_ground_state": ["The learned potential PET-MAD, first guess at the structure, which DFT may not use (7 atoms): 13 s on 4 vCPUs (AMD EPYC).", "r²SCAN single point, 9 runs (7 atoms): from 9 s (192 k-points, light settings) to 30 s (192 k-points, spin-polarised, light settings) on 4 vCPUs (AMD EPYC), summing to 2.7 min.", "r²SCAN single point, 5 runs: from 10 s (7 atoms, 525 k-points) to 37 s (14 atoms, 120 k-points, spin-polarised, light settings) on 16 vCPUs (AMD EPYC), summing to 1.8 min.", "r²SCAN relaxation (7 atoms, 240 k-points, spin-polarised, 6 steps): 34 s on 16 vCPUs (AMD EPYC).", "r²SCAN single point with band energies (7 atoms, 288 k-points, bands at 386 k-points): 12 s on 16 vCPUs (AMD EPYC).", "Together these used 53 vCPU-minutes."]}}